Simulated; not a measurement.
{"formula": "HgPbP14", "space_group": "Pnma", "property": "point defect", "of": {"defect": "S on P's site", "site": ["P", "8d", 0.1387, 0.0484, 0.1357]}, "method": {"name": "DD-RSH-CAM supercell at one k-point, with the atoms held where r²SCAN left them after a search in PBEsol, and corrected for its size", "program": "VASP 6.6.1, with our DFT code for the band gap and the permittivities, and pydefect 0.10.1 for the correction", "known_error": "Seventeen donors' levels were 0.19 eV from measured ones on average, but the six deeper than 0.1 eV were 0.4 off and the worst 1.7."}, "notes": ["Only the nearest neighbours are listed, so longer bonds may be left out."], "caution": "The crystal's structure or ground state is in some doubt; see the notes after the results.", "structure": {"cell": {"a": 13.229, "b": 9.874, "c": 11.041}, "sites": [["Hg", "4c", 0.1851, 0.25, -0.0004], ["Pb", "4c", 0.3256, 0.25, 0.5917], ["P", "4c", 0.0279, 0.25, 0.8395], ["P", "4c", 0.0887, 0.25, 0.3936], ["P", "4c", 0.3276, 0.25, 0.8464], ["P", "4c", 0.4502, 0.25, 0.2233], ["P", "8d", 0.0249, 0.5766, 0.8472], ["P", "8d", 0.0799, 0.5784, 0.4107], ["P", "8d", 0.0598, 0.0831, 0.7128], ["P", "8d", 0.1387, 0.0484, 0.1357], ["P", "8d", 0.1788, 0.0771, 0.326]], "relaxed_in": "r²SCAN", "starting_structure": "a measured one from the Crystallography Open Database"}, "values": {"host_band_gap_eV": 2.11, "stable_charges": [1, -1], "transition_levels": [{"charges": "+1/-1", "above_valence_band_eV": 1.63, "below_conduction_band_eV": 0.48}]}, "ground_state": {"method": "r²SCAN", "program": "our DFT code", "energy_above_hull_meV_per_atom": 0, "magnetic_order": "none"}, "notes_on_the_results": {"notes": ["Charges from +1 to −1 were calculated, in a supercell of 64 atoms whose images lie 9.9 Å apart. There, at one mean-value k-point, away from Γ, VASP relaxed 14 defect structures with PBEsol, and then, with r²SCAN, the best at each charge that the defect held. A relaxation stops, often at its first step in the second functional, once it is predicted to gain under 4 meV more in the first or 8 meV in the second, and that gain is counted. One that runs out of steps may have up to 50 meV left. The size correction (after Kumagai and Oba) uses a static permittivity of 11.0 to 18.9 by axis. Of three sites it is on the one that is lowest at a charge of +1, by 0.73 and 0.76 eV in PBEsol. Its other charges were started only there, and on another site its levels may differ. Of the nine sites that P has, only three were calculated.", "VASP then ran DD-RSH-CAM on three of the defect's structures and on the perfect cell, with the atoms held. Those are the states that were stable in r²SCAN or might become so, and the hybrid hasn't tested any other charge. The valence-band top is the perfect cell's highest level, moved by r²SCAN's step from its k-point to the true top, and the gap of 2.1 eV is DD-RSH-CAM's by our DFT code. These values leave out spin–orbit coupling, which narrows the ground state's gap by 0.03 eV. DD-RSH-CAM's share of exact exchange falls from 100% at short range to 10% at long range, which is the inverse of the crystal's electronic permittivity, and is half way between at 0.4 Å.", "As the Fermi level rises through the gap, the defect's charge goes from +1 to −1. (+1/−1) lies 1.63 eV above the valence-band top and 0.48 eV below the conduction-band bottom. It takes more than one electron at once (negative U), and there the charge 0 lies 0.16 eV higher.", "Counting from the valence-band top, the study from r²SCAN's energies, in HSE06's gap of 2.0 eV, has (+1/−1) at 1.52 eV. That puts (+1/−1) 0.52 eV below HSE06's conduction-band bottom.", "At a charge of +1, it has 2 P at 2.13 Å, where P had 2 P at 2.19 Å and 1 Hg at 2.57 Å (of which 1 Hg is now 3.04 Å away). At a charge of −1, it has 1 P at 2.11 Å and 1 Hg at 2.65 Å, where P had 2 P at 2.19 Å and 1 Hg at 2.57 Å (of which 1 P is now 3.42 Å away), and lies 1.1 Å off the site.", "The remaining notes are on the crystal's structure and ground state.", "The crystal's relaxation moved far from the starting structure.", "Its volume ends 6% larger than in the measured structure from which it began, which is beyond the usual error.", "Spin–orbit coupling narrows the gap in r²SCAN little, if at all. In our tests on such compounds of Pb, Bi or Po, that gap was typically 20 to 30% narrower than HSE06's, which may itself be too wide."]}, "run_times": {"this_property": ["Our DFT code, r²SCAN DFPT permittivity and Born charges with their ground state (64 atoms, 18 k-points, further k-points of its own for the field's response): 6.1 min on 16 vCPUs (AMD EPYC).", "Our DFT code, RPA@r²SCAN dielectric matrix at one q-point with its ground state (64 atoms, 1 k-point, 6,016 empty bands, 100 eV screening cutoff): 11 min on 16 vCPUs (AMD EPYC).", "Our DFT code, DD-RSH-CAM single point (64 atoms, 4 k-points): 6.2 min on 32 vCPUs (AMD EPYC).", "Our DFT code, DD-RSH-CAM's screened stand-in single point with band energies (64 atoms, 4 k-points, bands at 2 k-points): 11 min on 32 vCPUs (AMD EPYC).", "Our DFT code, r²SCAN single point (64 atoms, 8 k-points): 16 s on 16 vCPUs (AMD EPYC).", "Our DFT code, HSE06 single point with band energies (64 atoms, 4 k-points, bands at 2 k-points): 8.0 min on 32 vCPUs (AMD EPYC).", "Our DFT code, r²SCAN single point with band energies (64 atoms, 3×3×3 k-mesh, bands at 4 k-points): 22 s on 16 vCPUs (AMD EPYC).", "Our DFT code, r²SCAN DFPT Γ-point phonons, permittivity and Born charges with their ground state (64 atoms, 18 k-points, further k-points of its own for the field's response): 14 min on 16 vCPUs (AMD EPYC).", "pydefect, finite-size charge corrections, 15 runs: 1 to 3 s each on 4 vCPUs (AMD EPYC), summing to 38 s.", "Its runs, timed or not, include those on the perfect crystal, and the semilocal search for the defect's structures."]}}